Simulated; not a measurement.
{"formula": "GdBi3O4Cl4", "space_group": "Pmm2", "property": "Bader charges", "method": {"name": "r²SCAN+rVV10, with Bader's analysis of the density", "program": "our DFT code", "known_error": "In our tests on over 100 crystals, our DFT code's and VASP's mean charges of an element differed by 0.01 e in the median, and by about 0.3 e at most, in perchlorates, where our DFT code's match a calculation with all the electrons."}, "notes": ["Sites are numbered by element in the order of the structure's list, and are given only where an element's atoms differ by 0.05 e or more.", "A Bader charge is not an oxidation state: in a salt it's usually smaller, and in an alloy it also counts how the atoms share the space.", "Our own script averages the atoms' charges, and gives any maximum of the density on a bond between two like atoms of a non-metal or metalloid to those atoms.", "The values leave out spin–orbit coupling.", "The remaining notes are on the crystal's structure and ground state.", "Without spin–orbit coupling, a wide gap in r²SCAN+rVV10 of an oxide of Bi is typically within about 10% of the measured edge of absorption.", "With spin–orbit coupling a gap in r²SCAN+rVV10 is usually too narrow, so it needn't be nearer the real one than the gap without.", "r²SCAN+rVV10 can choose the wrong magnetic order, or give one to a crystal that really has none."], "caution": "The crystal's structure or ground state is in some doubt; see the notes after the results.", "values": {"mean_charges_e": {"Gd": 2.16, "Bi": 1.94, "O": -1.27, "Cl": -0.73}, "charges_of_unlike_sites_e": {"O1": -1.29, "O2": -1.24, "O3": -1.27}, "mean_basin_volumes_Å3": {"Gd": 14.8, "Bi": 18.2, "O": 11.8, "Cl": 25.8}}, "structure": {"cell": {"a": 3.874, "b": 7.789, "c": 7.279}, "sites": [["Gd", "1a", 0, 0, 0], ["Bi", "1b", 0, 0.5, 0.0117], ["Bi", "2h", 0.5, 0.2466, 0.3459], ["O", "1c", 0.5, 0, 0.1792], ["O", "1d", 0.5, 0.5, 0.175], ["O", "2g", 0, 0.2533, 0.1755], ["Cl", "1a", 0, 0, 0.5387], ["Cl", "1b", 0, 0.5, 0.5359], ["Cl", "2h", 0.5, 0.2296, 0.8302]], "relaxed_in": "r²SCAN+rVV10", "starting_structure": "a calculated one, made by putting other elements into a structure from the Materials Project or the Crystallography Open Database and relaxing it with the learned potential PET-OMat"}, "ground_state": {"method": "r²SCAN+rVV10", "program": "our DFT code", "energy_above_hull_meV_per_atom": 0, "magnetic_order": "antiferromagnetic"}, "notes_on_the_results": {"notes": ["The remaining notes are on the crystal's structure and ground state.", "The crystal's strongest bonds, judged by their lengths, formed layers before its relaxation, and now form a three-dimensional network."]}, "run_times": {"this_property": ["Our DFT code, r²SCAN+rVV10 single point with Bader charges (24 atoms, 96 k-points, spin-polarised): 2.0 min on 16 vCPUs (Intel Xeon)."]}}